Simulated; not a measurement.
{"material": "amorphous Si₇₁Al₂₃Y₆ oxide", "family": "silicate glasses and oxynitrides", "design": {"base": "Si", "second": "Al", "second_percent": 23, "third": "Y", "third_percent": 6, "fourth": null, "fourth_percent": 0, "nitrogen": 0}, "nominal_atomic_percent": {"Al": 8.06, "O": 64.97, "Si": 24.87, "Y": 2.1}, "method": "One cell of this glass, which learned potentials quenched from the melt and DFT then relaxed. One cell's values scatter about the glass's. Springs kept the hot anions from pairing. So fast a quench leaves more disorder than a real glass has, and the composition may really crystallise or unmix. VASP then calculated the cells in r²SCAN+rVV10 at one k-point, without spin. A cell counts as relaxed if no force is over 0.15 eV/Å. A learned potential proposes how the ions follow a strain or a field, and directions in which it slides are pinned. That can leave one cell's modulus a fifth too high. The moduli are Voigt's averages, an upper bound. Neighbours are counted within 1.32 times the cation's usual distance to its three nearest anions, and their means are over the cations. The mean bond length averages each kind of bond's median. The formation energy is from the elements' crystals and molecules, whose runs had their own cutoff and k-meshes, with no correction. The electrons' responses are plain r²SCAN's. The spectrum is of independent electrons on a finer mesh, with the empty bands raised by HSE06's shift. Tauc's line is fitted where α is 30,000 to 200,000 per cm, and no gap is given where it ends well below the cells' lowest transitions. The index is at 633 nm, from ε∞ in a finite field, with that spectrum's dispersion.", "check_against_measurements": {"summary": "Against measurements on dense films and bulk glasses of oxides and oxynitrides, this method's mean error, and its root-mean-square error in a change, were: density 1% low and 5% (45 cases); Young's modulus 18% low and 21% (29 cases); index 1% high and 3% (34 cases); dielectric constant κ 3% low and 37% (76 cases); Tauc gap 13% low and 23% (31 cases, and 1 with no value). Over amorphous materials of all sorts, they were 1% high and 2% for 50 bond lengths, and 1% high and 13% for 53 coordination numbers. No formation energy or thermal conductivity was compared.", "properties": {"density": {"bar": "met", "least_change_taken_as_resolved": "12%"}, "Young's modulus": {"bar": "missed, with an error in a change of 21% (23% among films), against a bar of 11% and 64% for predicting no change", "least_change_taken_as_resolved": "26%"}, "refractive index": {"bar": "missed, with an error in a change of 4.1% among films, against a bar of 3.5% and 19% for predicting no change", "least_change_taken_as_resolved": "7%"}, "dielectric constant κ": {"bar": "missed, with an error in a change of 37% (45% among films), against a bar of 15% and 90% for predicting no change", "least_change_taken_as_resolved": "57%"}, "Tauc gap": {"bar": "missed, with an error in a change of 23%, against a bar of 9% and 39% for predicting no change", "least_change_taken_as_resolved": "26%"}, "mean bond length": {"bar": "missed, with an error in a change of 2.7% among films, against a bar of 2% and 22% for predicting no change", "least_change_taken_as_resolved": "4%"}, "mean coordination number": {"bar": "missed, with an error in a change of 13% (15% among films), against a bar of 10% and 69% for predicting no change", "least_change_taken_as_resolved": "17%"}}}, "atoms_in_the_cell": {"Al": 8, "O": 65, "Si": 25, "Y": 2}, "density_g_per_cm3": 2.466, "youngs_modulus_gpa": 72.532, "mean_coordination": 4.143, "mean_bond_length_angstrom": 1.712, "formation_energy_ev_per_atom": -3.035, "static_dielectric_constant": 4.78, "refractive_index": 1.516, "tauc_gap_ev": 6.308, "bulk_modulus_gpa": 43.967, "shear_modulus_gpa": 29.603, "electronic_dielectric_constant": 2.271, "hse06_gap_between_levels_at_gamma_ev": 5.803, "failures": [], "structure_from_the_learned_potential": {"cubic_cell_side_angstrom": 11.332, "positions_angstrom": {"Al": [[7.385, 7.703, 4.269], [10.027, 1.183, 7.811], [6.388, 4.305, 6.591], [3.876, 8.568, 4.554], [1.63, 6.293, 4.433], [5.506, 0.713, 9.179], [8.093, 7.932, 10.184], [4.305, 5.624, 8.699]], "O": [[2.553, 8.868, 3.492], [2.395, 10.705, 8.452], [8.802, 11.173, 7.834], [7.853, 7.346, 0.452], [0.882, 4.547, 0.938], [4.982, 4.782, 10.445], [0.519, 2.139, 4.977], [2.561, 0.722, 6.211], [8.364, 4.856, 1.223], [6.937, 10.641, 1.43], [10.171, 4.383, 10.599], [7.603, 4.037, 10.153], [7.969, 0.703, 3.162], [9.399, 2.633, 7.188], [3.297, 4.444, 7.936], [10.316, 0.073, 0.528], [9.463, 9.986, 2.454], [8.865, 2.367, 0.372], [3.244, 6.975, 5.222], [7.682, 6.649, 3.005], [10.337, 8.545, 7.168], [2.835, 0.133, 3.602], [5.544, 7.625, 4.735], [4.371, 11.191, 10.173], [5.441, 0.355, 7.521], [8.859, 7.602, 5.345], [2.413, 1.99, 8.529], [7.298, 0.45, 5.639], [0.89, 3.53, 7.163], [8.476, 2.77, 4.72], [5.899, 4.704, 8.264], [4.09, 10.01, 5.421], [5.89, 5.768, 1.361], [7.113, 0.373, 9.946], [9.668, 0.965, 9.657], [10.828, 0.926, 2.915], [4.849, 1.149, 5.024], [9.741, 0.447, 5.207], [0.224, 7.205, 4.974], [3.419, 4.922, 1.189], [1.758, 6.865, 0.192], [6.577, 7.675, 9.313], [0.29, 0.666, 7.559], [4.552, 9.202, 8.515], [0.189, 2.288, 11.095], [10.441, 4.295, 5.376], [5.26, 5.044, 5.507], [5.541, 3.135, 1.106], [0.755, 7.606, 9.149], [9.464, 7.173, 9.442], [8.015, 4.801, 6.328], [0.835, 10.21, 2.039], [5.628, 2.35, 9.759], [7.475, 9.466, 3.952], [1.347, 4.165, 9.665], [6.781, 8.921, 6.997], [6.339, 2.62, 6.646], [8.668, 9.611, 10.039], [3.29, 6.771, 9.413], [1.802, 6.299, 2.739], [4.976, 6.929, 7.309], [10.618, 6.213, 7.259], [2.64, 9.069, 10.399], [1.66, 4.627, 4.908], [0.66, 10.659, 4.583]], "Si": [[8.482, 11.028, 9.428], [3.5, 10.038, 9.43], [6.093, 3.863, 9.639], [4.932, 4.602, 0.808], [3.566, 0.166, 5.082], [2.1, 7.554, 10.107], [5.781, 8.276, 8.07], [0.374, 3.911, 10.903], [10.713, 10.907, 2.001], [4.755, 6.508, 5.707], [7.45, 6.218, 1.494], [1.99, 5.705, 1.301], [10.35, 7.249, 6.004], [8.352, 1.2, 4.649], [11.226, 0.764, 4.488], [1.756, 10.243, 3.386], [5.918, 1.166, 6.242], [10.162, 1.474, 11.142], [1.895, 0.687, 7.688], [10.653, 7.383, 8.435], [2.03, 3.563, 8.3], [9.083, 3.674, 5.989], [0.6, 3.677, 5.583], [8.76, 4.023, 11.268], [7.891, 10.42, 2.682]], "Y": [[8.512, 9.734, 6.206], [6.624, 1.327, 0.658]]}}, "structure_relaxed_by_dft": {"cubic_cell_side_angstrom": 11.288, "positions_angstrom": {"Al": [[7.378, 7.657, 4.281], [9.99, 1.159, 7.81], [6.391, 4.294, 6.594], [3.892, 8.525, 4.548], [1.646, 6.263, 4.432], [5.461, 0.775, 8.989], [8.064, 7.946, 10.235], [4.347, 5.642, 8.724]], "O": [[2.605, 8.794, 3.447], [2.474, 10.724, 8.419], [8.756, 11.104, 7.846], [7.737, 7.307, 0.51], [0.835, 4.549, 0.885], [4.986, 4.786, 10.419], [0.523, 2.102, 4.915], [2.566, 0.773, 6.158], [8.396, 4.84, 1.222], [6.668, 10.575, 1.522], [10.118, 4.387, 10.475], [7.558, 3.851, 10.205], [7.988, 0.648, 3.153], [9.381, 2.603, 7.151], [3.345, 4.502, 7.883], [10.516, 0.06, 0.431], [9.33, 9.926, 2.221], [9.063, 2.379, 0.487], [3.237, 6.947, 5.231], [7.628, 6.558, 3.05], [10.327, 8.543, 7.152], [2.809, 0.11, 3.531], [5.535, 7.607, 4.754], [4.387, 11.241, 10.189], [5.323, 0.333, 7.373], [8.846, 7.559, 5.352], [2.47, 2.035, 8.489], [7.278, 0.452, 5.612], [0.949, 3.51, 7.095], [8.477, 2.745, 4.688], [5.954, 4.731, 8.265], [4.055, 9.985, 5.395], [5.884, 5.58, 1.432], [6.985, 0.429, 9.856], [9.58, 1.002, 9.639], [10.787, 0.815, 2.893], [4.841, 1.149, 4.882], [9.725, 0.409, 5.212], [0.264, 7.171, 5.014], [3.356, 4.962, 1.154], [1.701, 6.897, 0.204], [6.6, 7.625, 9.297], [0.316, 0.677, 7.571], [4.631, 9.238, 8.582], [0.295, 2.299, 10.868], [10.439, 4.282, 5.349], [5.256, 5.032, 5.521], [5.252, 2.982, 1.048], [0.814, 7.649, 9.094], [9.483, 7.277, 9.498], [8.012, 4.779, 6.298], [0.799, 10.031, 2.054], [5.429, 2.38, 9.599], [7.492, 9.403, 3.934], [1.377, 4.265, 9.568], [6.769, 8.904, 6.976], [6.277, 2.609, 6.613], [8.536, 9.659, 10.157], [3.338, 6.801, 9.443], [1.734, 6.288, 2.735], [4.961, 6.945, 7.324], [10.565, 6.206, 7.303], [2.662, 9.094, 10.412], [1.707, 4.582, 4.845], [0.694, 10.562, 4.599]], "Si": [[8.393, 11.04, 9.445], [3.517, 10.04, 9.432], [6.076, 3.832, 9.617], [4.846, 4.529, 0.81], [3.542, 0.181, 5.017], [2.115, 7.572, 10.095], [5.806, 8.261, 8.075], [0.372, 3.937, 10.77], [10.663, 10.79, 1.92], [4.743, 6.489, 5.729], [7.419, 6.129, 1.533], [1.918, 5.711, 1.288], [10.327, 7.219, 6.021], [8.352, 1.174, 4.613], [11.198, 0.704, 4.465], [1.748, 10.134, 3.369], [5.879, 1.168, 6.132], [10.23, 1.481, 11.083], [1.922, 0.738, 7.651], [10.639, 7.414, 8.444], [2.078, 3.61, 8.239], [9.08, 3.65, 5.953], [0.636, 3.637, 5.518], [8.778, 3.932, 11.267], [7.799, 10.375, 2.638]], "Y": [[8.505, 9.71, 6.182], [5.739, 0.956, 0.538]]}}, "run_times": ["melt and quench on the learned potential PET-MAD-S 1.6 (with VASP's single points, to correct its pressure), 6 runs (97 to 100 atoms): 3,152 to 6,128 s each on 4 vCPUs (AMD EPYC, Intel Xeon).", "r²SCAN+rVV10 relaxation in VASP, 6 runs (97 to 100 atoms): 342 to 1,013 s each on 16 vCPUs (AMD EPYC, Intel Xeon).", "r²SCAN response to a field in VASP, 4 runs (100 atoms): 1,465 to 2,550 s each on 16 vCPUs (AMD EPYC).", "r²SCAN+rVV10 force constants in VASP, 4 runs (100 atoms): 510 to 709 s each on 16 vCPUs (AMD EPYC, Intel Xeon).", "r²SCAN+rVV10 elastic constants in VASP, 6 runs (97 to 100 atoms): 761 to 1,887 s each on 16 vCPUs (AMD EPYC, Intel Xeon).", "HSE06 levels in VASP, 4 runs (100 atoms): 156 to 338 s each on 16 vCPUs (AMD EPYC).", "r²SCAN optical spectrum in VASP, 4 runs (100 atoms): 580 to 1,142 s each on 16 vCPUs (AMD EPYC).", "r²SCAN response to a field in VASP (again, by damped steps, as the Born charges had missed their sum rule) (100 atoms): 2,152 s on 16 vCPUs (AMD EPYC)."]}